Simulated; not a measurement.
{"formula": "Cu3Ge", "space_group": "Pmmn", "property": "vacancy", "of": {"defect": "Ge vacancy", "ends_as": "Cu on Ge's site, 4.5 Å from a vacancy of Cu", "charge": 0}, "method": {"name": "r²SCAN supercell, relaxed in a fixed cell", "program": "dft", "known_error": "In 25 pure metals the vacancy's energy was 0.3 eV from the measured one on average and up to 1.1 eV off; no alloy or metallic compound was checked, and of magnetic compounds only two oxides, whose O vacancies were 0.3 and 0.9 eV too high."}, "notes": ["Those differ slightly, which adds to the error of any difference between the runs, and can by itself fail a check.", "It is in a supercell of 64 atoms that repeats every 9.8 Å."], "caution": "Some of these results are doubtful; see the notes after them.", "structure": {"origin_choice": 2, "cell": {"a": 4.166, "b": 5.251, "c": 4.522}, "sites": [["Cu", "2a", 0.25, 0.25, 0.1644], ["Cu", "4e", 0.25, 0.0013, 0.6639], ["Ge", "2b", 0.25, 0.75, 0.1757]], "relaxed_in": "r²SCAN", "starting_structure": "a calculated one from the Materials Project"}, "values": {"formation_energy_with_its_atom_put_in_its_element_eV": 0.41, "the_same_with_no_atom_moved_eV": 1.32, "element_as": "Ge (space group Fd-3m)", "change_of_net_moment_muB": 0.0}, "ground_state": {"method": "r²SCAN", "program": "dft", "energy_above_hull_meV_per_atom": 15, "magnetic_order": "none"}, "notes_on_the_results": {"notes": ["Relaxing moves the nearest atoms: 12 Cu by 0.02 Å inwards on average. One Cu atom moves into the empty site and leaves its own, so the defect is an antisite, 4.5 Å from a vacancy of Cu. The distances that shorten by 0.4 Å or more, to under 3.6 Å, are 1 Cu–Cu from 5.85 to 2.55 Å, 1 Cu–Cu from 4.93 to 2.55 Å, 1 Cu–Cu from 3.66 to 2.56 Å, 1 Cu–Cu from 5.25 to 2.56 Å, 2 Cu–Cu from 4.54 to 2.58 Å, 1 Cu–Cu from 6.17 to 2.57 Å and 3 more, which may include new bonds.", "A learned potential (PET-OMat) gave DFT its first guess, and found no other low minimum by pushing the atoms around this vacancy. The potential also relaxed nearby atoms of other elements into the empty site. Only its lowest result was a further starting structure for DFT, with one Cu moved in from 4.5 Å away, though the nearest Cu lies at 2.6 Å. That led to the lowest form. A form with the site still empty could persist behind a barrier, which wasn't calculated. Such a search can miss a still lower form. Also relaxed: the same site from its first guess, 0.75 eV higher (its largest move is Ge's 0.08 Å).", "The crystal lies above a mixture that has elemental Ge, so Ge's chemical potential in it may be above the element's, which would raise the energy by as much."]}, "run_times": {"this_property": ["The learned potential PET-OMat, relaxations of a supercell with a vacancy (63 atoms, 1 defect position): 24 s on 16 vCPUs (Intel Xeon).", "r²SCAN relaxation in a fixed cell (63 atoms, 3×3×3 k-mesh, 4 steps): 6.4 min on 16 vCPUs (AMD EPYC).", "r²SCAN single point, 5 runs: from 15 s (8 atoms, 1,728 k-points) to 15 min (63 atoms, 6×6×6 k-mesh) on 16 vCPUs, summing to 29 min.", "r²SCAN single point (8 atoms, 216 k-points): 15 s on 4 vCPUs (Intel Xeon).", "r²SCAN relaxation in a fixed cell, 2 runs (3×3×3 k-mesh): 3.0 min (64 atoms, 5 steps) and 3.9 min (63 atoms, 4 steps) on 16 vCPUs (Intel Xeon).", "r²SCAN single point, 3 runs (63 atoms): from 3.7 min (3×3×3 k-mesh, spin-polarised) to 27 min (6×6×6 k-mesh) on 16 vCPUs (Intel Xeon), summing to 43 min.", "Together these used 23 vCPU-hours.", "Its runs, timed or not, include those on the perfect crystal, but not any shared ones behind its element's energy.", "Besides those, the learned potential PET-OMat, relaxations with an atom of another element moved into the empty site: 10 min on 16 vCPUs (AMD EPYC), for 64 vacancies at once."]}}